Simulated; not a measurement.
{"formula": "Mg2CuAu3", "space_group": "Cmmm", "property": "plasma frequency and Fermi velocity", "method": {"name": "r²SCAN", "program": "The DFT code and BoltzTraP2 26.3.1", "known_error": "In our tests on 28 metals, its plasma frequencies missed the measured ones by 13% in the median and were mostly too high, most of all in the magnets Fe and FeSn, at 1.7 and 2.6 times the measured."}, "notes": ["BoltzTraP2 interpolated the bands from 1222 irreducible k-points. The sums over the Fermi surface are at 300 K, without spin–orbit coupling. The plasma frequency is Drude's, unscreened. All electrons are taken to have one mean free path λ, which isn't calculated. Correlations that make electrons heavier are left out."], "structure": {"cell": {"a": 4.529, "b": 13.603, "c": 6.381}, "sites": [["Mg", "2a", 0, 0, 0], ["Mg", "2d", 0, 0, 0.5], ["Mg", "4i", 0, 0.3349, 0], ["Cu", "4j", 0, 0.3397, 0.5], ["Au", "4l", 0, 0.5, 0.2529], ["Au", "8n", 0, 0.1729, 0.2652]], "relaxed_in": "r²SCAN", "starting_structure": "a calculated one from the Alexandria database"}, "values": {"plasma_frequency_eV": 7.55, "rms_fermi_velocity_1e5_m_per_s": 11.5, "resistivity_times_mean_free_path_1e-16_ohm_m2": 10.4, "lowest_plasma_frequency_eV": 7.45, "highest_plasma_frequency_eV": 7.75, "resistivity_times_mean_free_path_along_best_axis_1e-16_ohm_m2": 9.87, "resistivity_times_mean_free_path_along_worst_axis_1e-16_ohm_m2": 10.9}, "ground_state": {"method": "r²SCAN", "program": "dft", "energy_above_hull_meV_per_atom": 19, "magnetic_order": "none"}, "notes_on_the_results": {"notes": ["The plasma frequency is 7.75 eV along a, 7.46 along c and 7.45 along b, with a root mean square of 7.55. On their own k-mesh, these sums have 0.27 states per eV and atom at the Fermi level.", "The resistivity times λ is 9.87 × 10⁻¹⁶ Ω m² along a, 10.5 along c and 10.9 along b, with a harmonic mean of 10.4."]}, "run_times": {"this_property": ["r²SCAN single point with band energies, 8 runs (12 atoms, 216 k-points): from 11 s (bands at 192 k-points) to 36 s (bands at 320 k-points) on 16 vCPUs, summing to 2.7 min.", "BoltzTraP2, band interpolation and Boltzmann transport, 4 runs (12 atoms, 7 bands): from 11 s (478 irreducible k-points) to 16 s (1,222 irreducible k-points) on 4 vCPUs (AMD EPYC), summing to 55 s.", "Together these used 47 vCPU-minutes."]}}